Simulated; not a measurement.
{"formula": "Pd5Au2Ga", "space_group": "I4/mmm", "property": "Bader charges", "method": {"name": "r²SCAN, with Bader's analysis of the density", "program": "our DFT code", "known_error": "In our tests on over 100 crystals, our DFT code's and VASP's mean charges of an element differed by 0.01 e in the median, and by about 0.3 e at most, in perchlorates, where our DFT code's match a calculation with all the electrons."}, "notes": ["A Bader charge is not an oxidation state: in a salt it's usually smaller, and in an alloy it also counts how the atoms share the space.", "Our own script averages the atoms' charges, and gives any maximum of the density on a bond between two like atoms of a non-metal or metalloid to those atoms.", "Electrons between the atoms, as in an electride, count as an atom's unless the density has a maximum there.", "The values leave out spin–orbit coupling."], "caution": "The crystal's structure or ground state is in some doubt; see the notes after the results.", "values": {"mean_charges_e": {"Pd": -0.1, "Au": -0.11, "Ga": 0.72}, "mean_basin_volumes_Å3": {"Pd": 15.3, "Au": 17.4, "Ga": 11.7}}, "structure": {"cell": {"a": 4.028, "c": 15.187}, "sites": [["Pd", "2a", 0, 0, 0], ["Pd", "8g", 0, 0.5, 0.1173], ["Au", "4e", 0, 0, 0.2498], ["Ga", "2b", 0, 0, 0.5]], "relaxed_in": "r²SCAN", "starting_structure": "a calculated one from the Alexandria database"}, "ground_state": {"method": "r²SCAN", "program": "our DFT code", "energy_above_hull_meV_per_atom": 16, "magnetic_order": "ferromagnetic", "kind_of_order_is_decided_in_this_method": false}, "notes_on_the_results": {"notes": ["The remaining notes are on the crystal's structure and ground state.", "The magnetic order is undecided, since the lowest states are too close to rank with confidence. DFT often gives a metal weak moments that the real one lacks, so this one's may not be real.", "The moments vanish in a run with spin–orbit coupling, so the magnetic order that is given may exist only without it."]}, "run_times": {"this_property": ["Our DFT code, r²SCAN single point with Bader charges (8 atoms, 800 k-points, spin-polarised): 82 s on 4 vCPUs (AMD EPYC)."]}}